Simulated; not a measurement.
{"formula": "Hf5Ge3", "space_group": "P6_3/mcm", "property": "electron–phonon coupling and superconductivity", "method": {"name": "Harmonic phonons and their coupling to the electrons by linear response in r²SCAN, without spin–orbit coupling, and then the isotropic Eliashberg equations, with an assumed μ* of 0.13, the conventional value (arXiv:cond-mat/9604124), which we take at the phonons' root mean square energy", "program": "dft", "known_error": "In our tests on 39 superconductors it gave 0.3 to 5.5 times the measured transition temperature, and typically 1.3 times, on 20 its λ was typically 1.5 times the value inferred from experiment, and a few metals that hardly superconduct, or don't, got transitions of up to 12 K."}, "notes": ["The mesh of phonons stands for a supercell 11 Å wide. The electrons' smearing of 0.4 eV, with which the phonons were calculated, can hide a weak charge-density wave. For the sums over the Fermi surface, the phonons and their coupling were interpolated onto a much denser mesh.", "A transition temperature of zero means that none was found down to 0.1 K."], "caution": "Some of these results are doubtful; see the notes after them.", "structure": {"cell": {"a": 7.96, "c": 5.53}, "sites": [["Hf", "4d", "1/3", "2/3", 0], ["Hf", "6g", 0.2525, 0, 0.25], ["Ge", "6g", 0.6109, 0, 0.25]], "relaxed_in": "r²SCAN", "starting_structure": "a calculated one from the Materials Project"}, "values": {"electron_phonon_coupling_lambda": 0.28, "lambda_by_the_element_that_moves": {"Hf": 0.21, "Ge": 0.07}, "three_lowest_branches_share_of_lambda_percent": 8, "most_strongly_coupled_share_of_the_zone_that_gives_half_of_lambda_percent": 44, "superconducting_temperature_K": 0.0, "superconducting_temperature_at_other_mu_star_K": {"0.10": 0, "0.16": 0}, "superconducting_temperature_anisotropic_K": 0.0, "sommerfeld_coefficient_with_phonon_enhancement_mJ_per_K2_per_mol_of_formula_units": 8.4, "states_of_both_spins_at_fermi_level_per_eV_per_atom": 0.35, "plasma_energy_eV": 3.1, "root_mean_square_fermi_speed_1e6_m_per_s": 0.44, "coupling_weighted_logarithmic_mean_phonon_energy_meV": 14, "coupling_weighted_root_mean_square_phonon_energy_meV": 16, "lambda_times_mean_square_phonon_energy_meV2": 70, "phonon_energy_below_which_half_of_lambda_lies_meV": 13, "highest_phonon_energy_meV": 32}, "ground_state": {"method": "r²SCAN", "program": "dft", "energy_above_hull_meV_per_atom": 8, "magnetic_order": "none"}, "notes_on_the_results": {"notes": ["The density of states is averaged over much less than 0.1 eV, and a mean over that range differs from it.", "With an eighth of the points on the mesh for the Fermi surface, λ comes out within 1%. The full mesh's density of states is within 3% of the converged one. The phonons' own mesh wasn't refined."]}, "run_times": {"this_property": ["r²SCAN single point, 2 runs (16 atoms): 12 s (36 k-points) and 37 s (441 k-points) on 4 vCPUs (AMD EPYC).", "r²SCAN relaxation (16 atoms, 175 k-points, 2 steps): 11 s on 16 vCPUs (AMD EPYC).", "r²SCAN DFPT electron–phonon coupling with its ground state, Boltzmann resistivity and Eliashberg equations (16 atoms, 6×6×6 k-mesh, 2×2×2 q-mesh, 16×16×16 fine k- and q-mesh): 26 min on 60 vCPUs (Intel Xeon).", "Together these used 26 vCPU-hours."]}}